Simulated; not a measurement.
{"formula": "LiBaPO4", "space_group": "P6_3", "property": "spin–orbit splittings at the band edges", "method": {"name": "r²SCAN with spin–orbit coupling", "program": "dft", "known_error": "In our tests on 11 semiconductors with no atom heavier than tellurium, r²SCAN's split-off energies were typically 5% under the measured ones (in Carrier and Wei, arXiv:cond-mat/0403409), while its gaps are usually too narrow, and its spin splittings have had only one test against measurement (Sakano et al., arXiv:1205.3005)."}, "notes": ["The bands, and so the gap, were made self-consistent with spin–orbit coupling, with no atom moved.", "Coordinates of k are in the reciprocal axes of the conventional cell.", "The remaining notes are on the crystal's structure and ground state.", "The gap in r²SCAN is typically 20 to 30% too narrow, by our tests."], "values": {"r²SCAN_gap_without_the_coupling_eV": 5.33, "r²SCAN_gap_with_the_coupling_eV": 5.33, "valence_top_at": "near k = (0.46, 0.06, 0)", "conduction_bottom_at": "Γ", "valence_spin_splitting_meV": 5, "valence_spin_splitting_coefficient_α_eV_Å": "under 0.05", "conduction_spin_splitting_meV": 0, "conduction_spin_splitting_coefficient_α_eV_Å": "under 0.05"}, "structure": {"cell": {"a": 5.114, "c": 8.702}, "sites": [["Li", "2b", "1/3", "2/3", 0], ["Ba", "2a", 0, 0, 0.192], ["P", "2b", "1/3", "2/3", 0.3955], ["O", "2b", "1/3", "2/3", 0.2175], ["O", "6c", 0.0518, 0.3756, 0.4503]], "relaxed_in": "r²SCAN", "starting_structure": "a calculated one, made by putting other elements into a structure from the Materials Project or the Crystallography Open Database and relaxing it with the learned potential PET-OMat"}, "ground_state": {"method": "r²SCAN", "program": "dft", "energy_above_hull_meV_per_atom": 8, "magnetic_order": "none"}, "notes_on_the_results": {"notes": ["Without the coupling, neither edge is a threefold level that lies clear of the other bands, so no split-off energy is given.", "Spins at the valence edge: the band's two branches lie 4.7 meV apart. The edge lies 0.078 Å⁻¹ from M, where time reversal makes them meet, and 1.0 meV higher than the band there. Near M they have no splitting that is linear in k, or one with a coefficient under 0.05 eV Å. The fit gives about 0.032, which is too small to be resolved here.", "Spins at the conduction edge: the band's two branches lie within 1 meV of each other. Near Γ they have no splitting that is linear in k, or one with a coefficient under 0.05 eV Å. The fit gives about 0.020, which is too small to be resolved here."]}, "run_times": {"this_property": ["r²SCAN+SOC single point with band energies (14 atoms, 75 k-points, with a search for the band edges over many further k-points): 39 s on 16 vCPUs (Intel Xeon)."]}}